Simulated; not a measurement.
{"formula": "K4Pu3ZrSe8", "space_group": "R-3m", "property": "relaxed structure and formation energy", "method": {"name": "r²SCAN+rVV10", "program": "dft", "known_error": "On compounds of Pa to Cm in our tests, with or without rVV10, it missed over 50 measured formation enthalpies by 0.07 to 0.08 eV per atom and 147 volumes by 2.2% on average."}, "notes": ["A learned potential took the relaxation's first steps, and DFT finished it. No distortion of lower symmetry was looked for, except any that an order of spins or orbitals brings, so the crystal may be unstable against one.", "The values with spin–orbit coupling rest on a further run, with no atom moved and the spins started along c. All the others leave it out. With Pa to Cm we haven't tested the coupling's effect on the formation energy against measurement, and it can differ much between functionals and between programs.", "The hull is built from a list of measured and predicted phases of these elements, in the same method. Most of those were relaxed by a learned potential and then loosely by DFT, which in a few left the potential's cell as it was.", "In our tests the cohesive energies of 22 transition metals missed by 0.4 eV per atom on average, and a compound carries its elements' errors in proportion.", "In our tests the cohesive energies of Th to Cm missed by up to 1 eV per atom.", "The density takes Pu's mass number as 244.", "The states at the Fermi level are averaged over about 0.1 eV.", "A label such as K1 counts that element's sites, in the structure's order.", "The formation energy is relative to bcc K, distorted δ-Pu (not its usual form, antiferromagnetic in r²SCAN+rVV10, unlike the real metal), ω-Zr (lower in r²SCAN+rVV10 than its usual form) and trigonal Se.", "Our list of phases has no other structure of this formula, so none was compared.", "A partly filled 5f shell has several states in r²SCAN, and a calculation can end in one that is up to 0.1 eV per atom above the lowest, with another gap and another ranking of the magnetic orders. In our tests, r²SCAN's volumes for metals with moments on plutonium ran from 6% too small to 10% too large.", "The moments on plutonium are the spins alone, without the orbital moment, which opposes the spin and is usually as large or larger. The real moments on plutonium, and their order, may be quite different, and in many such metals they vanish. With five 5f electrons plutonium's real moment is about 1 μB at most, and with six it is zero, so a larger spin here doesn't mean a larger real moment.", "Plutonium has no stable isotope, so this crystal is radioactive.", "DFT can miss strong correlation in the 5f bands of plutonium, so the real states at the Fermi level may be quite different.", "r²SCAN+rVV10 can give a metal moments that are too large, or that the real one lacks, and can choose the wrong order."], "caution": "Some of these results are doubtful; see the notes after them.", "values": {"formation_energy_eV_per_atom": -1.765, "energy_above_hull_meV_per_atom": 11, "cohesive_energy_eV_per_atom": 4.42, "band_gap_eV": 0.0, "states_at_fermi_level_per_eV_per_atom": 0.55, "unenhanced_sommerfeld_coefficient_mJ_per_K2_per_mol_of_atoms": 1.29, "density_g_per_cm3": 5.77, "volume_Å3_per_atom": 28.96, "magnetic_order": "ferromagnetic", "kind_of_order_is_decided_in_this_method": false, "net_moment_μB_per_formula_unit": 16.0, "formation_energy_with_spin_orbit_eV_per_atom": -1.745, "band_gap_with_spin_orbit_eV": 0.0, "states_at_fermi_level_with_spin_orbit_per_eV_per_atom": 0.85, "dimensions_of_bonding": 3, "is_polar": false, "nearest_neighbours_Å": {"Zr–Se": 2.76, "Pu–Se": 2.93, "K–Se": 3.24}, "neighbours": {"K1": "6 Se at 3.41 Å [KSe₆ octahedron, angles 82 to 98°]", "K2": "6 Se at 3.24 Å [KSe₆ octahedron, angles 75 to 105°]", "Pu": "6 Se (2 at 2.93 and 4 at 2.95 Å) [PuSe₆ octahedron, angles 81 to 99°]", "Zr": "6 Se at 2.76 Å [ZrSe₆ octahedron]", "Se1": "3 Pu at 2.93 Å and 3 K at 3.24 Å", "Se2": "1 Zr at 2.76 Å, 2 Pu at 2.95 Å and 3 K (2 at 3.24 and 1 at 3.41 Å)"}, "lowest_mixture_of_other_formulas": [{"formula": "KPuSe2", "space_group": "R-3m", "share_of_atoms": 0.75, "formation_energy_eV_per_atom": -1.837, "structure_is_from": "Alexandria"}, {"formula": "K2ZrSe3", "space_group": "C2/m", "share_of_atoms": 0.188, "formation_energy_eV_per_atom": -1.59, "structure_is_by_analogy": true}, {"formula": "ZrSe", "space_group": "P-6m2", "share_of_atoms": 0.062, "formation_energy_eV_per_atom": -1.592, "structure_is_from": "the Materials Project"}], "energy_above_that_mixture_meV_per_atom": 11}, "structure": {"cell": {"a": 8.433, "c": 22.571}, "sites": [["K", "3a", 0, 0, 0], ["K", "9e", 0.5, 0, 0], ["Pu", "9d", 0.5, 0, 0.5], ["Zr", "3b", 0, 0, 0.5], ["Se", "6c", 0, 0, 0.2386], ["Se", "18h", 0.1564, 0.8436, 0.5684]], "relaxed_in": "r²SCAN+rVV10", "before_relaxation": {"source": "a calculated one from the Alexandria database", "space_group": "R-3m", "cell": {"a": 8.414, "c": 22.999}, "sites": [["K", "3a", 0, 0, 0], ["K", "9e", 0.5, 0, 0], ["Pu", "9d", 0.5, 0, 0.5], ["Zr", "3b", 0, 0, 0.5], ["Se", "6c", 0, 0, 0.2359], ["Se", "18h", 0.1585, 0.8415, 0.5676]]}}, "notes_on_the_results": {"notes": ["Through its 6 Se, Pu shares edges with 4 Pu and 2 Zr. Through its 6 Se, Zr shares edges with 6 Pu. That count leaves out K.", "The magnetic order is undecided, since the lowest states are too close to rank with confidence.", "Spin–orbit coupling's change in the states at the Fermi level is so large that it may come from a sharp peak in the density of states, and is then unreliable."]}, "run_times": {"relaxation_and_ground_state": ["The learned potential PET-OMat, first guess at the structure, which DFT may not use (16 atoms): 13 s on 4 vCPUs (AMD EPYC).", "r²SCAN+rVV10 single point (16 atoms, 25 k-points, spin-polarised): 3.7 min on 4 vCPUs (Intel Xeon).", "r²SCAN+rVV10 single point, 11 runs (spin-polarised): from 44 s (16 atoms, 108 k-points, light settings) to 87 min (64 atoms, 64 k-points, light settings) on 16 vCPUs (Intel Xeon), summing to 2.2 h.", "r²SCAN+rVV10 relaxation (16 atoms, 108 k-points, spin-polarised, 8 steps): 7.5 min on 16 vCPUs (Intel Xeon).", "r²SCAN+rVV10 single point with band energies, 2 runs (16 atoms, 8×8×8 k-mesh, spin-polarised): 3.0 min (bands at 3 k-points) and 4.0 min (bands at 65 k-points) on 16 vCPUs (Intel Xeon).", "r²SCAN+rVV10 single point with density of states (16 atoms, 50 k-points, 400-point k-mesh for the density of states, spin-polarised): 72 s on 16 vCPUs (Intel Xeon).", "r²SCAN+rVV10+SOC single point with density of states (16 atoms, 50 k-points, 400-point k-mesh for the density of states): 12 min on 16 vCPUs (Intel Xeon).", "Together these used 43 vCPU-hours."]}}